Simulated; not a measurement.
{"material": "Cmcm ZrSi₂(021) on Fm-3m TbTe(100)", "family": "joints between two conductors", "design": {"substrate": "TbTe", "film": "ZrSi2", "fit": 1}, "method": "One abrupt interface between two stoichiometric slabs in vacuum, at 0 K, with the film strained to the substrate. Indices are on the axes of each space group's standard setting. Each crystal was relaxed beforehand in r²SCAN+rVV10 in VASP. The learned potential PET-MAD ranked its faces and endings, and with D3 chose the arrangement, and but for magnetic metals and some other magnets set the film's thinning and inner displacements and each slab's far face, which DFT holds as they are. r²SCAN+rVV10 in our DFT code (PAW, 480 eV, dipole correction) relaxed up to 6 Å on each side of the interface, and the same atoms of each slab alone, for up to three pairs of endings. The values are those of the pair with the highest work of separation less the cost of its two cuts, which is the potential's less what the bare slabs gain in DFT.", "check_against_measurements": {"summary": "The works were compared with published values for 30 pairs. The 6 pairs of solid elements, whose values rest on estimated surface energies, were 0.27 J/m² off (root mean square), but the 24 of a metal on a carbide, nitride or boride, mostly measured as liquid drops and then raised by 28% (the median by which the solid metals' calculated surface energies exceed their liquids' measured surface tensions), were 1.3 J/m² too high on average, and their differences hardly beat predicting none (1.15 against 1.26 J/m²). The work functions of 41 faces, nearly all of elements, were 0.31 eV off, and 0.11 eV too low on average. Works between other compounds, and the distance, are unchecked. About a fifth of the library was added after this comparison: most of its magnets, ordered alloys and semimetals, every crystal of over 24 atoms, and those with Pr, Nd or a noble gas.", "properties": {"work of separation": {"bar": "missed, with an error in a change of 1.18 J/m², against a bar of 0.45 and 1.44 for predicting no change", "least_change_taken_as_resolved": "1.45 J/m²"}, "contact potential": {"bar": "missed, with an error in a change of 0.41 eV, against a bar of 0.30 and 0.82 for predicting no change", "least_change_taken_as_resolved": "0.45 eV"}}}, "known_limit": "Where our DFT code holds a lanthanide's 4f shell in the core, it uses pslibrary's PAW files with an added f projector. That projector was set by agreement with VASP, so a repeat in VASP isn't wholly independent.", "warnings": ["The 4f electrons of Tb are held in the core, as for a trivalent atom, by pslibrary's PAW files with an added f projector that was set by agreement with VASP.", "Nothing tests how far the two crystals would react in time, or whether this interface could be grown. Other faces, endings or oxygen contents can give very different values."], "caution": "Some of these results are doubtful; see the notes after them.", "substrate": {"formula": "TbTe", "space_group": "Fm-3m", "lattice_lengths_A": [6.145, 6.145, 6.145], "face": "(100)", "cells_in_the_ending": 1, "outer_planes_before_relaxing": "TbTe, TbTe at 3.1 Å", "on_the_relaxed_bare_face": "each element's outermost atom lies at a depth of 0.0 Å for Te and 0.7 Å for Tb", "bare_work_function_eV": 3.32}, "film": {"formula": "ZrSi2", "space_group": "Cmcm", "lattice_lengths_A": [3.682, 14.811, 3.664], "face": "(021)", "cells_in_the_ending": 1, "outer_planes_before_relaxing": "Si, Si at 0.3 Å, Zr₂ at 1.2 Å, Si at 2.0 Å", "on_the_relaxed_bare_face": "each element's outermost atom lies at a depth of 0.0 Å for Si and 1.1 Å for Zr", "note": "The lattice lengths are the unstrained crystal's, and the bare levels the strained film's.", "bare_work_function_eV": 4.89}, "fit": "5 cells of ZrSi₂(021) on 8 of TbTe(100), with [11-2] along [011], in 151.1 Å² and 184 atoms; the film is strained by +2.7% and −3.3% in the plane and +0.7% along its normal", "values": {"work_of_separation_J_per_m2": 1.49, "shortest_distance_across_A": 2.75, "contact_potential_eV": 1.56}, "standard_errors": {}, "definitions": {"work_of_separation_J_per_m2": "The energy to part the interface into two relaxed slabs, with the film still strained.", "shortest_distance_across_A": "The shortest distance between an atom of the substrate and one of the film.", "contact_potential_eV": "The film's work function less the substrate's, on the bare faces that join."}, "search": ["the learned potential PET-MAD, with D3's dispersion, relaxed 32 placings, and has a work of separation of 1.45 J/m² for this one", "TbTe ends, before relaxing and in one cell of its face, in TbTe, TbTe at 3.1 Å", "ZrSi₂ ends, before relaxing and in one cell of its face, in Si, Si at 0.3 Å, Zr₂ at 1.2 Å, Si at 2.0 Å", "the potential has no spin, and was given Y in place of Tb"], "other_endings": [], "bonding": "shortest distance across 2.75 Å (Si–Tb, the film's atom first); contacts within 1.17 times their covalent radii and 0.7 Å of both atoms' shortest: Si–Tb 11.3 per nm² at 2.75–3.55 Å, Zr–Tb 1.3 per nm² at 3.36–3.40 Å", "structure": {"cell_A": [[-8.691, 0.0, 0.0], [-4.345, -17.381, 0.0], [0.0, 0.0, 38.4]], "symbols": "Tb Te Tb Te Tb Te Tb Te Tb Te Tb Te Tb Te Tb Te Tb Te Tb Te Tb Te Tb Te Tb Te Tb Te Tb Te Tb Te Tb Te Tb Te Tb Te Tb Te Tb Te Tb Te Tb Te Tb Te Tb Te Tb Te Tb Te Tb Te Tb Te Tb Te Tb Te Tb Te Si Si Zr Zr Si Si Si Si Zr Zr Si Si Si Si Zr Zr Si Si Si Si Zr Zr Si Si Si Si Zr Zr Si Si Si Si Zr Zr Si Si Si Si Zr Zr Si Si Si Si Zr Zr Si Si Si Si Zr Zr Si Si Si Si Zr Zr Si Si Si Si Zr Zr Si Si Si Si Zr Zr Si Si Si Si Zr Zr Si Si Si Si Zr Zr Si Si Si Si Zr Zr Si Si Si Si Zr Zr Si Si Si Si Zr Zr Si Si Si Si Zr Zr Si Si Si Si Zr Zr Si Si Si Si Zr Zr Si Si", "substrate_atoms": 64, "positions_from_the_learned_potential_A": [[-6.5, -10.9, 7.42], [-8.68, -13.08, 6.79], [-8.67, -13.08, 9.9], [-6.5, -10.91, 10.35], [-6.5, -10.89, 13.35], [-8.67, -13.06, 13.18], [-8.73, -12.96, 17.86], [-6.5, -10.97, 16.38], [-6.5, -6.56, 7.42], [-8.68, -8.73, 6.79], [-8.67, -8.74, 9.9], [-6.5, -6.56, 10.35], [-6.49, -6.55, 13.4], [-8.66, -8.72, 13.22], [-8.59, -8.93, 17.61], [-6.54, -6.51, 16.43], [-6.5, -2.21, 7.42], [-8.68, -4.39, 6.79], [-8.67, -4.39, 9.9], [-6.5, -2.22, 10.35], [-6.5, -2.2, 13.41], [-8.66, -4.37, 13.28], [-8.7, -4.23, 17.32], [-6.41, -2.18, 16.44], [-10.85, -10.9, 7.42], [-4.33, -13.08, 6.79], [-4.33, -13.08, 9.9], [-10.85, -10.91, 10.35], [-10.83, -10.89, 13.38], [-4.32, -13.07, 13.29], [-4.4, -13.27, 17.18], [-10.85, -10.91, 16.38], [-2.16, -6.56, 7.42], [-4.33, -8.73, 6.79], [-4.33, -8.74, 9.9], [-2.15, -6.56, 10.35], [-2.16, -6.55, 13.35], [-4.33, -8.73, 13.26], [-4.45, -8.71, 17.37], [-2.08, -6.71, 16.34], [-2.16, -2.21, 7.42], [-4.33, -4.39, 6.79], [-4.33, -4.39, 9.9], [-2.15, -2.22, 10.35], [-2.15, -2.21, 13.35], [-4.33, -4.38, 13.25], [-4.14, -4.57, 17.39], [-2.29, -2.21, 16.36], [-6.5, -15.25, 7.42], [-4.33, -0.04, 6.79], [-4.33, -0.04, 9.9], [-6.5, -15.25, 10.35], [-6.5, -15.23, 13.35], [-4.32, -0.03, 13.22], [-8.71, -17.24, 17.42], [-6.63, -15.22, 16.34], [-10.85, -15.25, 7.42], [-8.68, -0.04, 6.79], [-8.67, -0.04, 9.9], [-10.85, -15.25, 10.35], [-10.83, -15.24, 13.36], [-8.67, -0.03, 13.36], [-0.07, -0.05, 17.13], [-10.8, -15.19, 16.4], [-5.67, -0.79, 31.61], [-1.8, -1.56, 31.16], [-7.9, -2.14, 30.51], [-4.3, -2.89, 30.37], [-1.59, -3.45, 29.65], [-5.85, -0.75, 29.29], [-3.69, -1.18, 28.33], [-8.95, -1.91, 27.92], [-6.27, -2.48, 27.25], [-2.62, -3.24, 26.99], [-7.75, -0.33, 26.31], [-4.29, -1.08, 25.98], [-2.12, -1.5, 25.0], [-7.35, -2.25, 24.66], [-4.66, -2.82, 23.98], [-0.15, -0.1, 23.7], [-6.16, -0.67, 23.05], [-2.7, -1.42, 22.66], [-0.54, -1.82, 21.67], [-5.76, -2.63, 21.36], [-3.02, -3.16, 20.65], [-7.22, -0.41, 20.5], [-4.6, -1.04, 19.91], [-0.73, -1.87, 19.31], [-6.54, -4.26, 31.61], [-2.67, -5.04, 31.16], [-8.77, -5.61, 30.51], [-5.17, -6.37, 30.37], [-2.46, -6.93, 29.65], [-6.72, -4.23, 29.29], [-4.56, -4.65, 28.33], [-9.82, -5.39, 27.92], [-7.14, -5.96, 27.25], [-3.49, -6.72, 26.99], [-8.62, -3.81, 26.31], [-5.16, -4.55, 25.98], [-2.99, -4.98, 25.0], [-8.22, -5.73, 24.66], [-5.52, -6.3, 23.98], [-1.02, -3.58, 23.71], [-7.02, -4.16, 23.07], [-3.63, -4.88, 22.64], [-1.52, -5.28, 21.67], [-6.59, -6.13, 21.3], [-3.89, -6.65, 20.62], [-8.15, -3.97, 20.6], [-5.58, -4.49, 19.79], [-1.76, -5.33, 19.31], [-7.41, -7.74, 31.61], [-3.54, -8.52, 31.16], [-9.64, -9.09, 30.51], [-6.04, -9.85, 30.37], [-3.33, -10.4, 29.65], [-7.59, -7.7, 29.29], [-5.43, -8.13, 28.33], [-10.69, -8.86, 27.92], [-8.01, -9.43, 27.25], [-4.36, -10.19, 26.99], [-9.49, -7.28, 26.31], [-6.03, -8.03, 25.98], [-3.86, -8.46, 25.0], [-9.09, -9.21, 24.66], [-6.38, -9.78, 23.99], [-1.89, -7.05, 23.71], [-7.88, -7.63, 23.08], [-4.46, -8.36, 22.65], [-2.33, -8.77, 21.68], [-7.43, -9.54, 21.37], [-4.7, -10.13, 20.66], [-8.97, -7.36, 20.58], [-6.4, -8.09, 19.69], [-2.39, -8.7, 19.32], [-8.28, -11.21, 31.61], [-4.4, -11.99, 31.16], [-10.51, -12.56, 30.51], [-6.91, -13.32, 30.37], [-4.2, -13.88, 29.65], [-8.46, -11.18, 29.29], [-6.3, -11.61, 28.33], [-11.56, -12.34, 27.92], [-8.88, -12.91, 27.25], [-5.23, -13.67, 26.99], [-10.36, -10.76, 26.31], [-6.9, -11.51, 25.98], [-4.73, -11.93, 25.0], [-9.96, -12.68, 24.66], [-7.26, -13.26, 23.97], [-2.75, -10.53, 23.71], [-8.75, -11.12, 23.08], [-5.3, -11.84, 22.66], [-3.15, -12.29, 21.69], [-8.33, -13.06, 21.27], [-5.63, -13.56, 20.63], [-9.79, -10.84, 20.58], [-7.19, -11.37, 19.78], [-3.2, -12.08, 19.34], [-9.15, -14.69, 31.61], [-5.27, -15.47, 31.16], [-11.37, -16.04, 30.51], [-7.78, -16.8, 30.37], [-5.06, -17.36, 29.65], [-9.33, -14.65, 29.29], [-7.17, -15.08, 28.33], [-12.42, -15.82, 27.92], [-9.74, -16.39, 27.25], [-6.1, -17.14, 26.99], [-11.23, -14.24, 26.31], [-7.77, -14.98, 25.98], [-5.6, -15.41, 25.0], [-10.83, -16.16, 24.66], [-8.13, -16.72, 23.98], [-3.63, -14.02, 23.7], [-9.63, -14.57, 23.03], [-6.19, -15.32, 22.64], [-4.07, -15.73, 21.64], [-9.21, -16.48, 21.36], [-6.47, -17.11, 20.62], [-10.71, -14.38, 20.46], [-8.03, -15.05, 19.72], [-4.34, -15.6, 19.28]], "relaxed_positions_A": [[-6.5, -10.9, 7.42], [-8.68, -13.08, 6.79], [-8.67, -13.08, 9.9], [-6.5, -10.91, 10.35], [-6.51, -10.91, 13.35], [-8.68, -13.07, 13.18], [-8.69, -12.97, 17.75], [-6.5, -10.96, 16.38], [-6.5, -6.56, 7.42], [-8.68, -8.73, 6.79], [-8.67, -8.74, 9.9], [-6.5, -6.56, 10.35], [-6.5, -6.56, 13.38], [-8.67, -8.73, 13.19], [-8.57, -8.87, 17.59], [-6.56, -6.5, 16.41], [-6.5, -2.21, 7.42], [-8.68, -4.39, 6.79], [-8.67, -4.39, 9.9], [-6.5, -2.22, 10.35], [-6.5, -2.2, 13.42], [-8.67, -4.38, 13.31], [-8.78, -4.27, 17.25], [-6.45, -2.19, 16.47], [-10.85, -10.9, 7.42], [-4.33, -13.08, 6.79], [-4.33, -13.08, 9.9], [-10.85, -10.91, 10.35], [-10.83, -10.9, 13.39], [-4.33, -13.08, 13.32], [-4.39, -13.25, 17.12], [-10.81, -10.92, 16.39], [-2.16, -6.56, 7.42], [-4.33, -8.73, 6.79], [-4.33, -8.74, 9.9], [-2.15, -6.56, 10.35], [-2.16, -6.56, 13.34], [-4.33, -8.74, 13.27], [-4.45, -8.68, 17.36], [-2.04, -6.73, 16.31], [-2.16, -2.21, 7.42], [-4.33, -4.39, 6.79], [-4.33, -4.39, 9.9], [-2.15, -2.22, 10.35], [-2.17, -2.21, 13.34], [-4.34, -4.39, 13.24], [-4.13, -4.62, 17.4], [-2.34, -2.2, 16.35], [-6.5, -15.25, 7.42], [-4.33, -0.04, 6.79], [-4.33, -0.04, 9.9], [-6.5, -15.25, 10.35], [-6.52, -15.25, 13.35], [-4.33, -0.04, 13.22], [-8.76, -17.25, 17.42], [-6.65, -15.21, 16.35], [-10.85, -15.25, 7.42], [-8.68, -0.04, 6.79], [-8.67, -0.04, 9.9], [-10.85, -15.25, 10.35], [-10.83, -15.24, 13.35], [-8.68, -0.04, 13.35], [-0.08, -0.05, 17.15], [-10.81, -15.2, 16.38], [-5.67, -0.78, 31.63], [-1.79, -1.56, 31.18], [-7.89, -2.13, 30.53], [-4.3, -2.89, 30.39], [-1.58, -3.44, 29.66], [-5.85, -0.74, 29.3], [-3.69, -1.17, 28.34], [-8.94, -1.9, 27.94], [-6.26, -2.47, 27.26], [-2.62, -3.23, 27.0], [-7.74, -0.32, 26.32], [-4.28, -1.07, 25.99], [-2.12, -1.5, 25.01], [-7.35, -2.25, 24.68], [-4.64, -2.81, 24.0], [-0.15, -0.09, 23.7], [-6.15, -0.67, 23.05], [-2.68, -1.39, 22.67], [-0.54, -1.83, 21.67], [-5.73, -2.62, 21.35], [-2.98, -3.14, 20.69], [-7.21, -0.43, 20.49], [-4.57, -1.06, 19.92], [-0.75, -1.84, 19.34], [-6.53, -4.26, 31.63], [-2.66, -5.03, 31.18], [-8.76, -5.61, 30.53], [-5.16, -6.36, 30.39], [-2.45, -6.92, 29.66], [-6.72, -4.22, 29.3], [-4.55, -4.65, 28.34], [-9.81, -5.38, 27.94], [-7.13, -5.95, 27.26], [-3.48, -6.71, 27.0], [-8.61, -3.8, 26.32], [-5.15, -4.55, 25.99], [-2.98, -4.97, 25.01], [-8.22, -5.72, 24.68], [-5.51, -6.3, 24.0], [-1.03, -3.58, 23.71], [-7.02, -4.17, 23.07], [-3.59, -4.88, 22.66], [-1.49, -5.3, 21.65], [-6.57, -6.14, 21.28], [-3.86, -6.64, 20.62], [-8.12, -3.97, 20.57], [-5.52, -4.5, 19.82], [-1.8, -5.29, 19.3], [-7.4, -7.73, 31.63], [-3.53, -8.51, 31.18], [-9.63, -9.08, 30.53], [-6.03, -9.84, 30.39], [-3.32, -10.4, 29.66], [-7.59, -7.7, 29.3], [-5.42, -8.12, 28.34], [-10.68, -8.86, 27.94], [-8.0, -9.43, 27.26], [-4.35, -10.19, 27.0], [-9.48, -7.28, 26.32], [-6.02, -8.02, 25.99], [-3.85, -8.45, 25.01], [-9.08, -9.2, 24.68], [-6.37, -9.77, 24.0], [-1.9, -7.05, 23.71], [-7.87, -7.63, 23.06], [-4.42, -8.34, 22.66], [-2.31, -8.77, 21.67], [-7.42, -9.54, 21.33], [-4.68, -10.12, 20.67], [-8.97, -7.37, 20.57], [-6.36, -8.07, 19.66], [-2.43, -8.7, 19.32], [-8.27, -11.21, 31.63], [-4.4, -11.99, 31.18], [-10.5, -12.56, 30.53], [-6.9, -13.32, 30.39], [-4.19, -13.87, 29.66], [-8.45, -11.17, 29.3], [-6.29, -11.6, 28.34], [-11.55, -12.33, 27.94], [-8.87, -12.9, 27.26], [-5.22, -13.66, 27.0], [-10.35, -10.75, 26.32], [-6.89, -11.5, 25.99], [-4.72, -11.93, 25.01], [-9.95, -12.68, 24.68], [-7.25, -13.25, 23.99], [-2.76, -10.53, 23.71], [-8.74, -11.11, 23.07], [-5.28, -11.83, 22.67], [-3.16, -12.29, 21.67], [-8.32, -13.06, 21.28], [-5.61, -13.55, 20.64], [-9.79, -10.86, 20.57], [-7.19, -11.42, 19.8], [-3.29, -12.06, 19.34], [-9.14, -14.68, 31.63], [-5.27, -15.46, 31.18], [-11.37, -16.03, 30.53], [-7.77, -16.79, 30.39], [-5.06, -17.35, 29.66], [-9.32, -14.65, 29.3], [-7.16, -15.08, 28.34], [-12.42, -15.81, 27.94], [-9.74, -16.38, 27.26], [-6.09, -17.14, 27.0], [-11.22, -14.23, 26.32], [-7.76, -14.98, 25.99], [-5.59, -15.4, 25.01], [-10.82, -16.15, 24.68], [-8.12, -16.71, 24.0], [-3.64, -14.02, 23.71], [-9.63, -14.57, 23.03], [-6.16, -15.3, 22.66], [-4.06, -15.73, 21.61], [-9.19, -16.48, 21.34], [-6.46, -17.09, 20.63], [-10.71, -14.37, 20.45], [-8.02, -15.03, 19.73], [-4.37, -15.59, 19.27]], "largest_force_eV_per_A": 0.019}, "notes_on_the_results": {"warnings": ["The joined cell has rearranged, moving an atom of Tb in TbTe by 1.3 Å, and another search could end elsewhere."]}, "run_times": ["structure search with the learned potential PET-MAD and D3 (184 atoms): 219 s on 16 vCPUs (AMD EPYC).", "r²SCAN+rVV10 relaxation of a slab in our DFT code, 3 runs (64 to 184 atoms): 161 to 813 s each on 16 vCPUs (Intel Xeon).", "r²SCAN+rVV10 single point of a slab in our DFT code, 3 runs (64 to 184 atoms): 70 to 599 s each on 16 vCPUs (Intel Xeon)."]}